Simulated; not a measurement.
{"formula": "Ca4MgNb3N8", "space_group": "R-3m", "property": "orbital make-up of the electronic states", "method": {"name": "r²SCAN, with Löwdin's projections of the states", "program": "our DFT code", "known_error": "In our tests on 61 crystals, our DFT code and VASP agreed within 0.05 eV on a centre and 1 point on a share nine times in ten, but another choice of orbitals often changes a share by 10 to 60% of itself, and typically moves a centre by 0.1 eV, or by 0.3 for an early metal's d and 0.7 for a metal's p."}, "notes": ["Our DFT code projects the states on free atoms' orbitals, made orthogonal by Löwdin's method, and our own script averages over energy, so counts and shares are approximate.", "A shell's centre is the mean energy of the middle 80% of its filled states, over all its element's atoms, and its marks are the means around their 10% and 90% points. Its count includes its share of the bonds, so a formally empty shell has one too.", "What a shell has below the lowest energy that is counted, as in the 2s bands of N, O and F, is left out, so its count can be short.", "Energies are from the Fermi level, and states are counted down to −12 eV. A shell may have gaps between its marks, so its centre is a mean and needn't be a level. Weight in a distant band can pull a mark far out, and the centre too.", "Densities of states are of both spins, and are converged to about 5%, except beside narrow peaks and in dips. Those at the Fermi level are averaged over about 0.1 eV, so beside a steep edge they take in its tail.", "The rest of the states lies in shells that aren't named, such as most elements' outer s, or in no orbital, as between the atoms. Most metals' empty p shells aren't projected on, so their neighbours' counts and shares take in part of that weight.", "The empty d shell of Ca is projected on for the shares, and not for the counts.", "The d shell of Ca is wide enough to take in part of the neighbours' states, so its weight at the Fermi level can be too high."], "structure": {"cell": {"a": 6.39, "c": 16.496}, "sites": [["Ca", "3a", 0, 0, 0], ["Ca", "9e", 0.5, 0, 0], ["Mg", "3b", 0, 0, 0.5], ["Nb", "9d", 0.5, 0, 0.5], ["N", "6c", 0, 0, 0.2383], ["N", "18h", 0.1592, 0.8408, 0.0969]], "relaxed_in": "r²SCAN", "starting_structure": "a calculated one from the Alexandria database"}, "values": {"filled_shells": {"Nb 4d": {"electrons_per_atom": 3.0, "centre_eV": -4.52, "lower_mark_eV": -5.8, "upper_mark_eV": -2.0}, "N 2p": {"electrons_per_atom": 4.4, "centre_eV": -3.63, "lower_mark_eV": -5.4, "upper_mark_eV": -2.0}}, "states_at_the_fermi_level_per_eV_per_atom": 0.15, "mean_states_per_eV_per_atom_in_ranges_from_the_fermi_level": {"−1.5 to 0 eV": 0.049, "−0.3 to 0 eV": 0.13, "0 to 0.3 eV": 0.18, "0 to 1.5 eV": 0.25}, "shares_at_the_fermi_level_percent": {"Nb 4d": 52, "N 2p": 23, "Ca 3d": 20, "the rest": 4}, "states_at_the_fermi_level_per_eV_per_atom_of_its_element": {"Ca 3d": 0.12, "Nb 4d": 0.41, "N 2p": 0.069}}, "ground_state": {"method": "r²SCAN", "program": "our DFT code", "energy_above_hull_meV_per_atom": 49, "magnetic_order": "none"}, "notes_on_the_results": {"notes": ["Within 1.5 eV of the Fermi level the density of states, per eV and atom and averaged over about 0.1 eV, is highest (0.46) at the upper end of that range. Unaveraged, it is under 0.002, as in a gap or a very light band, from about −1.24 to −0.84 eV.", "The remaining notes are on the crystal's structure and ground state.", "The ground state's Fermi level lies about 0.9 eV above a gap of about 0.3 eV, with 1 electron between them for every 16 atoms."]}, "run_times": {"this_property": ["Our DFT code, r²SCAN single point with density of states, 2 runs (16 atoms, 7×7×7 k-mesh, 13×13×13 k-mesh for the density of states): 19 to 21 s each on 16 vCPUs (AMD EPYC).", "Of these, the runs added for the analysis of the shells (methods run: r²SCAN) used 5.1 vCPU-minutes.", "Of these, the runs added for the analysis of the Fermi level (methods run: r²SCAN) used 5.6 vCPU-minutes.", "A calculation may also rest on runs that weren't added for it."]}}